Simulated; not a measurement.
{"formula": "Ba2Pd6PtSi", "space_group": "C2/m", "property": "electric field gradients and quadrupole couplings", "method": {"name": "r²SCAN", "program": "our DFT code", "known_error": "These runs use's own PAW data, which differ from the ground state's."}, "notes": ["The gradients are for atoms at rest. Vzz is the tensor's principal value of largest size. A coupling is the size of eQVzz/h, for the isotope's tabulated quadrupole moment Q (Stone, IAEA, INDC(NDS)-0833, 2021). A site's number counts its element's sites in the structure's order.", "Spin–orbit coupling is left out, which can move the gradients at and beside Pt. In our tests it moved some heavy elements' by next to nothing, and Bi's in Bi₂Se₃ by over half.", "We haven't compared a gradient at Pt with measurement, so the known error doesn't cover it."], "caution": "Some of these results are doubtful; see the notes after them.", "values": {"sites": {"Ba": {"Vzz_1e21_V_per_m2": 2.48, "asymmetry": 0.01, "isotope": "137Ba", "quadrupole_coupling_size_MHz": 14.2, "highest_NQR_line_MHz": 7.08}, "Pd1": {"Vzz_1e21_V_per_m2": -8.46, "asymmetry": 0.53, "isotope": "105Pd", "quadrupole_coupling_size_MHz": 135, "highest_NQR_line_MHz": 38.6}, "Pd2": {"Vzz_1e21_V_per_m2": -9.9, "asymmetry": 0.5, "isotope": "105Pd", "quadrupole_coupling_size_MHz": 158, "highest_NQR_line_MHz": 45.4}, "Pt": {"Vzz_1e21_V_per_m2": -22.0, "asymmetry": 0.07, "Vzz_axis": "at 36° to its shortest bond (to Pd)"}, "Si": {"Vzz_1e21_V_per_m2": -5.19, "asymmetry": 0.14}}}, "structure": {"cell": {"a": 11.801, "b": 5.554, "c": 8.4, "beta": 128.99}, "sites": [["Ba", "4i", 0.2715, 0, 0.8199], ["Pd", "4i", 0.2544, 0, 0.3898], ["Pd", "8j", 0.0178, 0.2488, 0.2896], ["Pt", "2a", 0, 0, 0], ["Si", "2d", 0, 0.5, 0.5]], "relaxed_in": "r²SCAN", "starting_structure": "a calculated one from the Alexandria database"}, "ground_state": {"method": "r²SCAN", "program": "our DFT code", "energy_above_hull_meV_per_atom": 73, "magnetic_order": "none"}, "notes_on_the_results": {"notes": ["By Löwdin's projections in our DFT code, Pt's d orbitals hold 9.15 electrons, and dxy + dx²−y² − (dxz + dyz)/2 − dz² is +0.14, with z along the axis of Vzz. These counts move charge from anions to cations, so they compare only between sites with like neighbours, and to about 0.03 electron. A positive imbalance makes Vzz more positive, but uneven p orbitals, which aren't counted, often outweigh it.", "The gradient at Pd1, Pd2 and Pt is what is left of large parts that cancel. In our repeats of gradients over 0.3 × 10²¹ V/m² that passed our other checks, our DFT code's and VASP's sizes differed by over a quarter at 3 of 36 sites of Pd.", "At Ba, Pd1, Pd2 and Si, a coarser mesh of k-points may change the gradient by up to a quarter, or by 0.04 × 10²¹ V/m² where it is small."]}, "run_times": {"this_property": ["Our DFT code, r²SCAN single point with electric field gradients (10 atoms, 2,025 k-points): 73 s on 16 vCPUs (Intel Xeon).", "Our DFT code, r²SCAN single point with electric field gradients on a coarser k-mesh as a check (10 atoms, 864 k-points): 2.6 min on 4 vCPUs (Intel Xeon).", "Our DFT code, r²SCAN single point (10 atoms, 420 k-points): 28 s on 16 vCPUs (Intel Xeon).", "Together these used 37 vCPU-minutes."]}}